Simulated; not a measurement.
{"formula": "Ba3Sr4", "space_group": "I4/mmm", "property": "a calculation that gave no result", "of": {"calculation": "relaxation and ground state"}, "method": {"name": "r²SCAN", "program": "dft"}, "structure": {"cell": {"a": 4.397, "c": 42.464}, "sites": [["Ba", "2a", 0, 0, 0], ["Ba", "4e", 0, 0, 0.2885], ["Sr", "4e", 0, 0, 0.1394], ["Sr", "4e", 0, 0, 0.428]], "relaxed_in": null, "starting_structure": "a calculated one from the Alexandria database"}, "notes_on_the_results": {"notes": ["The electrons settled in another state when the bands were calculated."]}, "run_times": {"relaxation_and_ground_state": ["The learned potential PET-MAD, first guess at the structure, which DFT may not use (7 atoms): 10 s on 4 vCPUs (Intel Xeon).", "r²SCAN single point, 11 runs: from 8 s (7 atoms, 81 k-points, light settings) to 2.1 min (14 atoms, 50 k-points, spin-polarised, light settings) on 4 vCPUs, summing to 6.5 min.", "r²SCAN single point, 4 runs (14 atoms, spin-polarised, light settings): from 12 s (50 k-points) to 55 s (100 k-points) on 16 vCPUs (AMD EPYC), summing to 1.8 min.", "r²SCAN relaxation, 13 runs: from 10 s (7 atoms, 200 k-points, 7 steps) to 11 min (14 atoms, 60 k-points, spin-polarised, 12 steps) on 16 vCPUs (AMD EPYC), summing to 31 min.", "r²SCAN single point with band energies, 3 runs (7 atoms, bands at 74 k-points): from 9 s (128 k-points) to 2.0 min (200 k-points, spin-polarised) on 16 vCPUs (AMD EPYC), summing to 2.4 min.", "r²SCAN single point with band energies, 2 runs (7 atoms, 200 k-points, bands at 74 k-points): 12 to 23 s each on 16 vCPUs (AMD EPYC).", "Together these used 10 vCPU-hours."]}}